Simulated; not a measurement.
{"fragment": "CHOH", "formula": "CH2O", "covered_by": "C2H5*, 8 in the cell, or 5.9 a nm²", "face": "Ru(10-15)", "about": "Part of a network of reactions for the thermal atomic layer deposition of Ru on itself. The slab was cut from the crystal at rev-vdW-DF2's lattice (a = 2.711, c = 4.276 Å), and is 7.2 Å thick, with its lowest 50% of atoms held. It has narrow (0001) terraces, between steps of both close-packed sorts. In rev-vdW-DF2's tests of this slab with Cl, CO and an adatom, a finer k-mesh than the energies' moved an energy of adsorption by up to 0.01 eV (0.6%), a wider cell (where the site was the same) by 0.01 eV (0.6%), and more held layers by 0.13 eV (7.0%), where the percentages are of those energies' mean size.", "method": "Plane-wave PAW DFT in our DFT code. rev-vdW-DF2 made the structures and vibrations, from starts that learned potentials proposed, and r²SCAN+rVV10, optB88-vdW and RPBE are single points on those structures. optB88-vdW is close kin to rev-vdW-DF2, so their agreement shows little. RPBE has no dispersion, so it binds large fragments too weakly, to the slab and to each other. A star marks what is adsorbed. Energies are electronic, with no zero-point energy unless they say so. PET-MAD ran with D3 dispersion. The slab is Ru80, with its lowest 40 atoms held, in a cell of 1.35 nm² by 25 Å, with a dipole correction. Its k-mesh is 2×2 shifted for structures and 3×3 for energies, which are extrapolated from a Gaussian smearing of 0.2 eV. Each energy had a search for lower electronic states. rev-vdW-DF2's also tested for a magnet, and the other methods have spin only where it found one. In a bond or a structure the slab's atoms are marked (s) and the layer's (l), and z is from the slab's highest atom under the layer alone. Atoms count as bonded within 1.22 times the sum of their covalent radii plus 0.1 Å, and hollows of different stacking aren't told apart. Wavenumbers are with the slab held still, so by the reduced mass the stretch of a bond to one of its atoms is too low, by up to about half where that atom is much the lighter. The layer is held still too, so the stretch of a heavy atom's bond to one of its light atoms can be several times too low. The layer's copies are spectators, and whatever the equation names is added to them. Every structure has that same count, which stay whole on the slab but are arranged anew, and its energy is taken against the layer alone, as its own search arranged it, which needn't be the lowest way. What is added can squeeze the spectators into the rest of a small cell, which can cost more than on a wide face at this coverage. Only a metal atom that is added, bare or in a complex, may bond to spectators, and not if one of its ligands is their like. Any other bond to one counts as another species, and so as another step. Whether such a layer would form, or last at a process's temperature, isn't tested here.", "the_layer_alone_in_rev-vdW-DF2": {"copies_by_their_bonds": {"C to 2 Ru; H to 1 Ru": 3, "C to 1 Ru": 2, "C to 3 Ru; H to 1 Ru (×2)": 1, "C to 2 Ru": 1, "C to 3 Ru": 1}}, "known_errors": ["Against 9 binding energies of H, O and small molecules on Ru, Rh and Ir, derived from measurements, the mean absolute error was 0.33 eV (29% of the mean size) in rev-vdW-DF2, 0.49 (43%) in r²SCAN+rVV10, 0.33 (29%) in optB88-vdW and 0.29 (25%) in RPBE. In rev-vdW-DF2, all of them were too strong. RPBE's error is mostly that of NH₃ and two alkanes, which it binds too weakly or not at all. In rev-vdW-DF2, 7 differences between them of over 0.2 eV (0.61 on average) were 25% off, and 100% had the right sign. So rev-vdW-DF2 missed our pass mark (0.2 eV and 25%, with differences under 50% off and 85% right in sign). Trends between faces are barely tested. No measured case had a halogen, a precursor or a large ligand, or was on Mo or a compound.", "That check is of clean faces. Among spectators only two values were checked, water's binding among O on Ru and CO's barrier to burning among O on Rh (with 0.44 of a layer, against the measured 0.5), and the mean absolute error was 0.18 eV (20% of the mean size) in rev-vdW-DF2, 0.33 (37%) in r²SCAN+rVV10, 0.18 (21%) in optB88-vdW and 0.27 (30%) in RPBE. These are too few for a pass.", "A lower arrangement may exist. A fragment that is no step's reactant has seldom had such a start.", "Of 161 random states and tops on covered faces, a search twice as long from another seed found one lower by over 0.1 eV for 29 (18%), by 1.12 eV at most, and only a higher one for 25. It found one for 1 of the 2 that had none.", "In 14 random cases with no spin in the narrower cells, VASP's r²SCAN+rVV10 gave the saddles' heights over their two ends within 0.008 eV of this program's on average (1.0% of their mean size), and 0.04 eV at worst."], "search": "The learned potential PET-MAD relaxed 64 starts, and then 64 changes to the lowest. Some were set aside, as it broke up (2 starts); a spectator broke up (1 start). Another learned potential relaxed the lowest again. DFT relaxed 5 of the proposed structures.", "reaction": "CH4(g) + H2O(g) → CHOH* + 2 H2(g)", "its_energy_eV": {"covered": {"rev-vdW-DF2": 1.26, "r²SCAN+rVV10": 1.33, "optB88-vdW": 1.23, "RPBE": 2.38, "range": "1.15 eV, 74% of their mean size (0.10 eV without RPBE)", "signs": "agree"}, "clean": {"rev-vdW-DF2": 0.85, "r²SCAN+rVV10": 0.91, "optB88-vdW": 0.85, "RPBE": 1.5}}, "rise_from_the_clean_face_eV": {"rev-vdW-DF2": 0.41, "r²SCAN+rVV10": 0.42, "optB88-vdW": 0.37, "RPBE": 0.88, "range": "0.51 eV, 98% of their mean size (0.05 eV without RPBE)", "signs": "agree"}, "in_rev-vdW-DF2": {"bonded": "C to 2 Ru", "bonded_on_the_clean_face": "C to 2 Ru", "bonds_to_the_slab_Å": {"C1–Ru(s)": [2.05, 2.07]}, "own_bonds_Å": {"C1–H2": 1.1, "C1–O3": 1.39, "O3–H4": 1.0}, "bader_charge_e": -0.3, "bader_charges_e": {"C1": 0.22, "H2": 0.02, "O3": -1.06, "H4": 0.52}, "work_function_eV": {"the_layer_alone": 3.86, "with_it": 4.03}, "wavenumbers_cm-1": "120 151 245 463 548 563 951 1011 1154 1344 2974 3197", "to_the_nearest_spectators_Å": ["H2–C(l) 2.48", "O3–H(l) 2.51", "C1–C(l) 2.79"], "structure_Å": "C1 0.00 0.00 1.33; H2 0.62 0.11 2.23; O3 -1.27 -0.33 1.77; H4 -1.85 -0.39 0.96; Ru(s) 0.19 1.52 -0.05; Ru(s) 0.60 -1.35 -0.09; C(l) 1.99 -1.89 2.76; H(l) -3.35 1.04 2.11; C(l) 0.52 2.71 1.72"}, "run_times": ["a search for a fragment's layers with the learned potential PET-MAD (178 atoms): 8,970 s on 16 vCPUs (AMD EPYC).", "anneals by molecular dynamics, and relaxations with a learned potential, and not DFT (136 atoms): 132 s on one shared H100.", "relaxations with a learned potential, and not DFT, 2 runs (136 to 140 atoms): 1 to 3 s each on one shared H100.", "rev-vdW-DF2 relaxation of a slab in our DFT code, 10 runs (136 to 140 atoms): 154 to 464 s each on 16 vCPUs (AMD EPYC, Intel Xeon).", "rev-vdW-DF2 single point on a slab in our DFT code, with a search for lower electronic states, 3 runs (136 to 140 atoms): 41 to 1,012 s each on 16 vCPUs (AMD EPYC, Intel Xeon).", "a search for a fragment's poses with the learned potential PET-MAD (84 atoms): 149 s on 16 vCPUs (AMD EPYC).", "a search for a fragment's poses among spectators with the learned potential PET-MAD (140 atoms): 1,040 s on 16 vCPUs (AMD EPYC).", "r²SCAN+rVV10 single point on a slab in our DFT code, with a search for lower electronic states, 2 runs (136 to 140 atoms): 219 to 228 s each on 16 vCPUs (AMD EPYC).", "optB88-vdW single point on a slab in our DFT code, with a search for lower electronic states, 2 runs (136 to 140 atoms): 66 to 100 s each on 16 vCPUs (AMD EPYC).", "RPBE single point on a slab in our DFT code, with a search for lower electronic states, 2 runs (136 to 140 atoms): 84 to 96 s each on 16 vCPUs (AMD EPYC, Intel Xeon).", "rev-vdW-DF2 force constants of an adsorbate by finite differences in our DFT code (140 atoms): 601 s on 16 vCPUs (AMD EPYC)."]}